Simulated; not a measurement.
{"formula": "SrTa2O3(PO4)2", "space_group": "R-3m", "property": "electronic permittivity and Born charges", "method": {"name": "HSE06 perturbation theory, with the ions held, on the structure from r²SCAN", "program": "dft", "known_error": "In our tests of HSE06 on 19 crystals without moments, the electronic permittivity was typically 2% from the measured one, and at worst 35% too low."}, "notes": ["The indices and the reflectance, at normal incidence, hold well below the gap and above the vibrations, and the polarisability is by Clausius and Mossotti's relation. A single permittivity is a mean over directions, and the single index and the reflectance follow from the mean electronic permittivity. The principal indices are listed lowest first, and the birefringence is their spread.", "Tensors have x along a and y in the plane of a and b, and a Born tensor is that of the atom at its site's listed position, with a row for each direction of the field. An element's sites are numbered in the structure's order.", "The values leave out spin–orbit coupling.", "The remaining notes are on the crystal's structure and ground state.", "In a wide-gap oxide of Ti, V, Nb, Ta, Mo or W, the gap in r²SCAN is typically 0 to 15% below the measured edge of absorption, by our tests."], "caution": "Some of these results are doubtful; see the notes after them.", "structure": {"cell": {"a": 5.268, "c": 27.808}, "sites": [["Sr", "3a", 0, 0, 0], ["Ta", "6c", 0, 0, 0.1272], ["P", "6c", 0, 0, 0.3937], ["O", "6c", 0, 0, 0.3398], ["O", "9d", 0.5, 0, 0.5], ["O", "18h", 0.1594, 0.8406, 0.5866]], "relaxed_in": "r²SCAN", "starting_structure": "a calculated one, made by putting other elements into a structure from the Materials Project or the Crystallography Open Database and relaxing it with the learned potential PET-OMat"}, "values": {"electronic_permittivity": 3.3, "refractive_index": 1.82, "principal_refractive_indices": [1.771, 1.838, 1.838], "birefringence": 0.067, "reflectance_below_the_gap": 0.084, "electronic_polarisability_Å3_per_formula_unit": 23.1, "electronic_permittivity_tensor": [[3.38, 0, 0], [0, 3.38, 0], [0, 0, 3.14]], "born_charges_e": [{"site": "Sr", "mean": 2.66, "tensor": [[2.43, 0, 0], [0, 2.43, 0], [0, 0, 3.12]]}, {"site": "Ta", "mean": 7.48, "tensor": [[7.93, 0, 0], [0, 7.93, 0], [0, 0, 6.57]]}, {"site": "P", "mean": 4.23, "tensor": [[4.38, 0, 0], [0, 4.38, 0], [0, 0, 3.92]]}, {"site": "O1", "mean": -1.71, "tensor": [[-1.44, 0, 0], [0, -1.44, 0], [0, 0, -2.25]]}, {"site": "O2", "mean": -2.94, "tensor": [[-1.17, 0, 0], [0, -5.41, 3.2], [0, 1.64, -2.24]]}, {"site": "O3", "mean": -2.3, "tensor": [[-3.0, 1.08, 1.14], [1.08, -1.76, -0.66], [0.91, -0.53, -2.15]]}]}, "ground_state": {"method": "r²SCAN", "program": "dft", "energy_above_hull_meV_per_atom": 32, "magnetic_order": "none"}, "notes_on_the_results": {"notes": ["Those differ slightly, which adds to the error of any difference between the runs, and can by itself fail a check.", "The field's k-mesh was a little too coarse. So HSE06's response is corrected by two thirds of the change that r²SCAN shows from that mesh to a converged one, since HSE06's electronic permittivity changed by about that share in our tests. Uncorrected, the mean electronic permittivity is 3.27.", "The structure's stability wasn't tested in HSE06. In r²SCAN a vibration at Γ is imaginary, at 113i cm⁻¹."]}, "run_times": {"this_property": ["HSE06 single point (16 atoms, 16 k-points): 8 s on 16 vCPUs (AMD EPYC).", "HSE06 DFPT permittivity and Born charges with their ground state (16 atoms, 16 k-points): 2.8 min on 16 vCPUs (AMD EPYC).", "r²SCAN DFPT permittivity and Born charges with their ground state (16 atoms, 16 k-points): 63 s on 4 vCPUs (AMD EPYC).", "r²SCAN DFPT permittivity and Born charges with their ground state (16 atoms, 49 k-points, further k-points of its own for the field's response): 15 s on 16 vCPUs (AMD EPYC).", "Together these used 55 vCPU-minutes."]}}